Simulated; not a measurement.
{"formula": "Sr2AlH7", "space_group": "C2/c", "property": "refractive index and optical absorption", "method": {"name": "r²SCAN by independent particles, moved to HSE06's gap, without excitons, local fields, phonons or spin–orbit coupling", "program": "dft", "known_error": "In our tests on 54 crystals with direct gaps over 1.2 eV, it missed the refractive index measured below the gap by 3% on average, while Abbe numbers were about a quarter too high, and absorption near the edge was often only half the measured."}, "notes": ["Coordinates of k are in the reciprocal axes of the conventional cell.", "The remaining notes are on the crystal's structure and ground state.", "The gap in r²SCAN is typically 20 to 30% too narrow, by our tests."], "values": {"refractive_index_at_long_wavelengths": 1.95, "electronic_permittivity": 3.78, "refractive_index_at_589_nm": 2.01, "refractive_index_at_589_nm_by_polarisation": {"at 14° from c": 1.99, "along b": 2.01, "at 11° from a": 2.03}, "birefringence_at_long_wavelengths": 0.039, "birefringence_at_589_nm": 0.046, "abbe_number": 21, "onset_of_direct_absorption_at_1_per_μm_eV": 4.4, "onset_above_band_gap_eV": 0.3, "onset_of_direct_absorption_at_10_per_μm_eV": 4.53, "direct_absorption_at_589_nm_per_μm": 0, "efficiency_of_an_ideal_solar_cell_0.5_μm_thick_by_direct_absorption_percent": 0.0}, "structure": {"cell": {"a": 13.544, "b": 9.74, "c": 7.99, "beta": 115.17}, "sites": [["Sr", "8f", 0.0939, 0.1701, 0.0214], ["Sr", "8f", 0.1388, 0.4285, 0.4769], ["Al", "8f", 0.1723, 0.1477, 0.6928], ["H", "8f", 0.0587, 0.399, 0.1274], ["H", "8f", 0.0744, 0.0413, 0.7059], ["H", "8f", 0.0893, 0.1709, 0.4596], ["H", "8f", 0.0967, 0.2882, 0.7269], ["H", "8f", 0.2339, 0.2426, 0.3305], ["H", "8f", 0.2391, 0.0045, 0.6671], ["H", "8f", 0.2489, 0.3581, 0.0736]], "relaxed_in": "r²SCAN", "starting_structure": "a calculated one from the Materials Project"}, "ground_state": {"method": "r²SCAN", "program": "dft", "energy_above_hull_meV_per_atom": 0, "magnetic_order": "none"}, "notes_on_the_results": {"notes": ["Every transition is moved up by 0.54 eV, which makes the least direct gap 4.37 eV, as in HSE06. The band gap in HSE06 is 4.10 eV, and without phonons nothing is absorbed between the two.", "The transition across r²SCAN's least direct gap, at a point near k = (0, 0.5, 0), is weak: its Kane energy 2|p|²/m is 0.34 eV, as a mean over polarisations. The first transition at that point whose mean Kane energy is 1 eV or more lies 0.70 eV higher.", "The polarisations' onsets lie close together: their spread, from where one reaches 1 per μm to where all do, is 0.04 eV.", "Up to 11 eV, the mean ε₂, smoothed by 0.1 eV, has peaks of 5.6 at 5.8 eV and 5.4 at 7.1 eV.", "The onsets share the error of HSE06's gap. In our tests on crystals other than halides to which it gave 4 to 6 eV, HSE06 missed 14 measured band gaps by 0.4 eV on average, nearly always too narrow, and 28 edges of absorption by as much, either way."]}, "run_times": {"this_property": ["HSE06 single point with band energies (40 atoms, 12 k-points, bands at 7 k-points): 24 s on 16 vCPUs (Intel Xeon).", "r²SCAN single point with independent-particle optics (40 atoms, 36 k-points, 208 bands, k·p interpolation between the k-points): 75 s on 16 vCPUs (Intel Xeon).", "r²SCAN single point with independent-particle optics (40 atoms, 36 k-points, 1 k-point for the optics, 105 empty bands): 11 s on 16 vCPUs (Intel Xeon).", "Together these used 29 vCPU-minutes."]}}